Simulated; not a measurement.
{"title": "H* → H(g), at a surface Ga atom on GaAs(001)-c(4×4)α", "sort": "desorption of a radical", "process": "epitaxy on GaAs from the vapour, or its doping, pretreatment or contamination", "equation": "H* → H(g)", "surface": "GaAs(001)-c(4×4)α: blocks of three Ga–As dimers on a whole layer of As. It is clean but for the reacting site. The site is the two atoms of one dimer (Ga and As), of which the first bears H and the second nothing. The step takes place at the first of those two atoms. That dimer is the middle one of its block. In the equation, * marks a group on the surface.", "series": [{"series": "desorption of a radical, as the face changes (reaction: H* → H(g); crystal: GaAs; cover of the other sites: none; other atom's group: nothing)", "what_changes": "the face", "here": "(001)-c(4×4)α, at a surface Ga atom"}, {"series": "desorption of a radical, as the reaction changes (crystal: GaAs; face: (001)-c(4×4)α; cover of the other sites: none; other atom's group: nothing; at a surface Ga atom)", "what_changes": "the reaction", "here": "H* → H(g)"}], "method": {"slab": "The slab has 8 atomic layers, and was built at the bulk's r²SCAN+rVV10 lattice constants. Its lowest two layers are held, as is the underside's ending of H on three dangling bonds in four. The top's reconstruction and cover were chosen, and weren't tested against others. For this record DFT relaxed all but the 28 held atoms of the slab's 75 (Ga₂₇As₃₅H₁₃), in a periodic cell of 11.30 by 11.30 Å at 90° (1.28 nm²) that is 25 Å high.", "dft": "Plane-wave PAW DFT in our DFT code, with a cutoff of 510 eV (around which the plane waves fade out), a 2×2 mesh of k-points shifted from Γ by 0.5 and 0.5 of a step, Gaussian smearing of 0.02 eV and a dipole correction. Each gas is one molecule in a box, at the same cutoff. Structures were converged on r²SCAN+rVV10's own forces, to 0.03 eV/Å unless a doubt says otherwise, by our optimiser, in which a learned potential only chooses the next point. Each energy is then a single point with a search for lower electronic states, magnetic ones included. The values in HSE06-D3(BJ), rev-vdW-DF2 and RPBE are such single points on r²SCAN+rVV10's structures, and not those methods' own minima or saddles. RPBE has no dispersion term, so can put a state that dispersion binds, as it does a large adsorbed molecule, far too high.", "search": "Where a state's sites or forms were searched, that was done with the potential PET-MAD (PET-MAD-S 1.6, learned from r²SCAN without spin), with D3(BJ) added. DFT relaxed the lowest few, and its lowest is given, passing over any that were seen to have split or swapped atoms. A lower form may exist."}, "known_errors": ["Too few measurements were found to check this sort of step. Against the measured barrier to methyl's desorption from GaAs(001), whose face and coverage needn't be ours, r²SCAN+rVV10 was 0.37 eV too low (19% of its size). On the same structures the error was 0.26 eV (13%) in HSE06-D3(BJ), 0.36 eV (18%) in rev-vdW-DF2, 0.74 eV (38%) in RPBE.", "On our structures, mostly of non-metals, VASP's single points repeated 133 of r²SCAN+rVV10's barriers to 0.008 eV on average (1% of their mean size), and 159 reaction energies to 0.012 eV (1%). A finer k-mesh moved such values by under 0.01 eV on average (under 1%), and by 0.17 eV at most.", "Energies are electronic ones, extrapolated to no smearing, with no zero-point, thermal or entropy terms and no spin–orbit coupling. They hold for this slab and coverage, and the slab's size wasn't varied for this case."], "values": [{"quantity": "desorption energy", "definition": "The energy that it takes to break the Ga–H bond and carry the radical to the gas, with the surface relaxed before and after. No path between the two was calculated.", "eV": {"r²SCAN+rVV10": 2.17, "HSE06-D3(BJ)": 1.89, "rev-vdW-DF2": 2.25, "RPBE": 2.05}, "agreement": "The slab's 3 methods with dispersion agree on the sign, and span 0.36 eV, or 17% of r²SCAN+rVV10's value. RPBE, without dispersion, has the same sign as r²SCAN+rVV10."}], "notes": ["HSE06-D3(BJ)'s values are less sure, since the program warned of the state “the surface before” (gap may close)."], "states": {"about": "All of these are r²SCAN+rVV10's, unless a key names another method. An atom's number is its place in the cell, and a bonded neighbour is any atom within about 1.3 times the sum of the covalent radii, which at a saddle can be a mere contact. Bader's charges are left out where their basins were doubtful, and on a slab with covalent bonds between like atoms, where their signs can mislead. Löwdin's are on another scale, and are too positive by the electrons that their orbitals miss, as their mean shows. Atoms' moments are Hirshfeld's. A slab's gap and edges are those of the whole thin slab at its k-points, surface states and underside included, so they aren't the material's own. Those points omit Γ, so they can overstate even the slab's gap, and serve only to compare states. The dipole is the whole cell's, and is positive where its positive end is on top.", "each": [{"state": "the surface before", "formula": "Ga₂₇As₃₅H₁₃", "forms_relaxed_by_dft": 2, "bonded_neighbours_Å": {"Ga4": "H75 1.55, As10 2.50, As11 2.50, As6 2.54", "H75": "Ga4 1.55"}, "loewdin_charges_e": {"Ga4": 0.15, "H75": -0.08, "mean of all atoms": 0.03}, "moments_muB": {"cell": 1.0, "As8": 0.11, "As13": 0.11}, "gap_eV": {"r²SCAN+rVV10": 0.07, "HSE06-D3(BJ)": 0.13}, "band_edges_from_the_vacuum_eV": {"HSE06-D3(BJ)": {"highest_filled": -5.54, "lowest_empty": -5.4}}, "dipole_e_Å": -0.51, "positions_Å": "Ga4 6.37 6.37 16.78; As6 8.17 8.17 16.79; As10 7.10 4.38 15.46; As11 4.38 7.10 15.46; H75 6.00 6.00 18.24"}, {"state": "the surface after", "formula": "Ga₂₇As₃₅H₁₂", "forms_relaxed_by_dft": 2, "bonded_neighbours_Å": {"Ga4": "As10 2.40, As11 2.40, As6 2.47"}, "loewdin_charges_e": {"Ga4": 0.25, "mean of all atoms": 0.03}, "gap_eV": {"r²SCAN+rVV10": 1.15, "HSE06-D3(BJ)": 1.6}, "band_edges_from_the_vacuum_eV": {"r²SCAN+rVV10": {"highest_filled": -4.95, "lowest_empty": -3.79}, "HSE06-D3(BJ)": {"highest_filled": -5.14, "lowest_empty": -3.54}}, "dipole_e_Å": -0.17, "positions_Å": "Ga4 6.51 6.51 16.16; As6 8.20 8.20 16.77; As10 7.14 4.30 15.46; As11 4.30 7.14 15.46"}, {"state": "H in the gas", "formula": "H", "bonded_neighbours_Å": {"H1": "none"}, "loewdin_charges_e": {"H1": 0.0, "mean of all atoms": 0.0}, "moments_muB": {"molecule": 1.0, "H1": 1.0}}]}, "run_times": ["relaxations with the learned potential PET-MAD and D3(BJ), 2 runs (74 to 75 atoms): 15 to 33 s each on 8 vCPUs (AMD EPYC, Intel Xeon).", "r²SCAN+rVV10 relaxation in our DFT code, with the learned potential PET-MAD choosing the steps, 4 runs (74 to 75 atoms): 56 to 561 s each on 16 vCPUs (AMD EPYC, AMD EPYC 9755, Intel Xeon, Intel Xeon 6975P-C).", "r²SCAN+rVV10 single point in our DFT code, with a search for lower electronic states, 4 runs (74 to 75 atoms): 168 to 343 s each on 16 vCPUs (AMD EPYC, Intel Xeon).", "rev-vdW-DF2 single point in our DFT code, with a search for lower electronic states, 2 runs (74 to 75 atoms): 116 to 242 s each on 16 vCPUs (AMD EPYC).", "RPBE single point in our DFT code, with a search for lower electronic states, 2 runs (74 to 75 atoms): 278 to 421 s each on 16 vCPUs (Intel Xeon).", "HSE06-D3(BJ) single point in our DFT code, with a search for lower electronic states (75 atoms): 536 s on 32 vCPUs (Intel Xeon).", "HSE06-D3(BJ) single point in our DFT code, with a search for lower electronic states (74 atoms): 2,201 s on 16 vCPUs (Intel Xeon).", "r²SCAN+rVV10 relaxation of a molecule in our DFT code, with the learned potential PET-MAD choosing the steps (1 atoms): 35 s on 8 vCPUs (AMD EPYC).", "r²SCAN+rVV10 single point of a molecule in our DFT code, with a search for lower electronic states (1 atoms): 34 s on 8 vCPUs (AMD EPYC).", "rev-vdW-DF2 single point of a molecule in our DFT code, with a search for lower electronic states (1 atoms): 10 s on 8 vCPUs (AMD EPYC).", "RPBE single point of a molecule in our DFT code, with a search for lower electronic states (1 atoms): 7 s on 8 vCPUs (AMD EPYC).", "HSE06-D3(BJ) single point of a molecule in our DFT code, with a search for lower electronic states (1 atoms): 8 s on 8 vCPUs (AMD EPYC).", "ωB97M-V single point of a molecule in our DFT code, with a search for lower electronic states (1 atoms): 18 s on 8 vCPUs (AMD EPYC)."]}